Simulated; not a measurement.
{"formula": "CrPd14Sn", "space_group": "P4/mmm", "property": "Mössbauer parameters", "of": {"nucleus": "119Sn"}, "method": {"name": "r²SCAN", "program": "dft", "known_error": "In our tests its isomer shifts missed 27 measured ones by 0.12 mm/s on average, and its splittings were typically a quarter off, and too large for tin(II)."}, "notes": ["The parameters are for atoms at rest. Velocities are for the γ ray of 23.87 keV. The splitting has the sign of eQVzz, for the excited level's tabulated quadrupole moment Q of −132 mb (Stone, IAEA, INDC(NDS)-0833, 2021).", "The hyperfine field rests on the calculated magnetic order, leaves out its orbital and dipolar parts, and isn't given as a value. At Sb in Pd₂MnSb it was 15% too large (Phys. Rev. C 13, OSTI 7362589).", "The isomer shift is against CaSnO₃ or SnO₂, from the density at the nucleus by a straight line that is fitted to the measured shifts of 27 sites. How well it ranks similar crystals hasn't been tested.", "Spin–orbit coupling is left out, which can move the gradients at and beside Sn. In our tests it moved some heavy elements' by next to nothing, and Bi's in Bi₂Se₃ by over half.", "The gradients are those of the magnetic state, whose order, uneven filling of the orbitals or slight distortion can give a site a gradient or an asymmetry that the structure's symmetry forbids.", "The remaining notes are on the crystal's structure and ground state.", "r²SCAN puts the magnetic metals Cr, Fe and Co too low in energy beside many of their compounds, so one that has been made can seem unstable, most of all where that element is among its competing phases.", "r²SCAN can give a metal moments that are too large, or that the real one lacks, and can choose the wrong order."], "caution": "The crystal's structure or ground state is in some doubt; see the notes after the results.", "values": {"sites": {"Sn": {"isomer_shift_mm_per_s": 1.4, "quadrupole_splitting_mm_per_s": 0.15, "Vzz_1e21_V_per_m2": -1.86, "asymmetry": 0, "Vzz_axis": "along c", "contact_hyperfine_field_T": null}}}, "structure": {"cell": {"a": 5.569, "c": 7.81}, "sites": [["Cr", "1a", 0, 0, 0], ["Pd", "1b", 0, 0, 0.5], ["Pd", "1d", 0.5, 0.5, 0.5], ["Pd", "2e", 0, 0.5, 0.5], ["Pd", "2f", 0, 0.5, 0], ["Pd", "8r", 0.248, 0.248, 0.2482], ["Sn", "1c", 0.5, 0.5, 0]], "relaxed_in": "r²SCAN", "starting_structure": "a calculated one from the Alexandria database"}, "ground_state": {"method": "r²SCAN", "program": "dft", "energy_above_hull_meV_per_atom": 16, "magnetic_order": "ferromagnetic", "kind_of_order_is_decided_in_this_method": false}, "notes_on_the_results": {"notes": ["At Sn the calculation gives a contact hyperfine field of −3.0 T, counted as positive along the crystal's net spin moment.", "By Löwdin's projections, Sn's valence shell holds 1.29 s and 2.58 p electrons, of which the p orbital along the axis of Vzz holds 0.87 electrons, and the two across it 0.86 each on average. These counts move charge from anions to cations, so they compare only between sites with like neighbours, and to about 0.03 electron. In our tests an imbalance of under 0.2 electron followed the gradient poorly. In a few test crystals an s electron was worth about +3.6 mm/s of shift, and a p electron −0.4.", "The remaining notes are on the crystal's structure and ground state.", "The magnetic order is undecided, since the lowest states are too close to rank with confidence."]}, "run_times": {"this_property": ["r²SCAN single point with electric field gradients, 2 runs (16 atoms, spin-polarised): 59 s (768 k-points) and 70 s (392 k-points) on 16 vCPUs.", "r²SCAN single point (16 atoms, 864 k-points, spin-polarised): 2.5 min on 16 vCPUs (Intel Xeon).", "Together these used 74 vCPU-minutes."]}}